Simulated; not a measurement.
{"formula": "LiTlO", "space_group": "R-3m", "property": "band gap", "method": {"name": "HSE06, without phonons or spin–orbit coupling, but for the values that name the coupling", "program": "dft", "known_error": "In our tests on 150 semiconductors to which it gave 1 to 4 eV, HSE06 missed the measured gap by 0.3 eV on average, and was up to about 1 eV too narrow in ionic ones."}, "notes": ["HSE06's band edges were sought on its k-mesh, at points where the ground state's bands lie at or near their edges, and where its own levels pointed to a narrower gap. So a place that symmetry doesn't fix is usually taken from those bands, and is only rough.", "The change that spin–orbit coupling makes to the gap is from HSE06 made self-consistent with it.", "In our tests on 16 gaps under 4 eV, HSE06 with the coupling was 0.2 eV narrower than measured on average, and it can be 1 eV narrower in an ionic crystal.", "Coordinates of k are in the reciprocal axes of the conventional cell."], "structure": {"cell": {"a": 3.365, "c": 27.696}, "sites": [["Li", "6c", 0, 0, 0.1417], ["Tl", "6c", 0, 0, 0.3957], ["O", "6c", 0, 0, 0.2123]], "relaxed_in": "r²SCAN+rVV10", "starting_structure": "a calculated one from the Alexandria database"}, "values": {"band_gap_eV": 2.11, "gap_type": "indirect", "valence_top_at": "near k = (0.29, 0.29, 0)", "conduction_bottom_at": "near k = (0, 0.49, 0.11)", "least_direct_gap_eV": 2.43, "least_direct_gap_at": "near k = (0, 0.44, 0.56)", "band_gap_with_spin_orbit_eV": 2.04, "least_direct_gap_with_spin_orbit_eV": 2.35}, "ground_state": {"method": "r²SCAN+rVV10", "program": "dft", "energy_above_hull_meV_per_atom": 16, "band_gap_eV": 1.86, "band_gap_with_spin_orbit_eV": 1.78, "magnetic_order": "none"}, "run_times": {"this_property": ["HSE06 single point with band energies, 2 runs (6 atoms): 8 s (49 k-points, bands at 2 k-points) and 11 s (98 k-points, bands at 7 k-points) on 16 vCPUs (Intel Xeon).", "HSE06+SOC single point with band energies (6 atoms, 49 k-points, bands at 2 k-points): 36 s on 16 vCPUs (Intel Xeon).", "Together these used 15 vCPU-minutes."]}}